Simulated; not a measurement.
{"formula": "C14H20ClN", "space_group": "P2_1", "property": "orbital make-up of the electronic states", "method": {"name": "r²SCAN+rVV10, with Löwdin's projections of the states", "program": "our DFT code", "known_error": "In our tests on 61 crystals, our DFT code and VASP agreed within 0.05 eV on a centre and 1 point on a share nine times in ten, but another choice of orbitals often changes a share by 10 to 60% of itself, and typically moves a centre by 0.1 eV, or by 0.3 for an early metal's d and 0.7 for a metal's p."}, "notes": ["Our DFT code projects the states on free atoms' orbitals, made orthogonal by Löwdin's method, and our own script averages over energy, so counts and shares are approximate.", "A shell's centre is the mean energy of the middle 80% of its filled states, over all its element's atoms, and its marks are the means around their 10% and 90% points. Its count includes its share of the bonds, so a formally empty shell has one too.", "Energies are from the valence-band top, and states are counted down to −12 eV. A shell may have gaps between its marks, so its centre is a mean and needn't be a level. Weight in a distant band can pull a mark far out, and the centre too.", "The shares of the highest filled and the lowest empty state are means over any states that are degenerate with them. Those within 0.3 eV can differ, since a flatter band nearby can outweigh that state.", "The rest of the states lies in shells that aren't named, such as most elements' outer s, or in no orbital, as between the atoms.", "The remaining notes are on the crystal's structure and ground state.", "In a crystal of molecules, the gap in r²SCAN+rVV10 was typically 35 to 45% narrower than by G₀W₀ in our tests."], "caution": "Some of these results are doubtful; see the notes after them.", "structure": {"cell": {"a": 8.135, "b": 6.978, "c": 11.218, "beta": 102.1}, "sites": [["C", "2a", 0.0052, 0, 0.3864], ["C", "2a", 0.053, 0.2792, 0.7967], ["C", "2a", 0.0649, 0.4832, 0.7506], ["C", "2a", 0.1274, 0.7061, 0.2316], ["C", "2a", 0.1529, 0.8721, 0.4353], ["C", "2a", 0.1731, 0.7726, 0.019], ["C", "2a", 0.2067, 0.729, 0.3649], ["C", "2a", 0.234, 0.8888, 0.5577], ["C", "2a", 0.3163, 0.8478, 0.9632], ["C", "2a", 0.334, 0.6023, 0.4187], ["C", "2a", 0.364, 0.7673, 0.6098], ["C", "2a", 0.4143, 0.758, 0.1761], ["C", "2a", 0.4141, 0.6221, 0.5399], ["C", "2a", 0.4731, 0.8467, 0.0682], ["H", "2a", 0.0033, 0.0811, 0.2009], ["H", "2a", 0.0395, 0.1489, 0.4101], ["H", "2a", 0.052, 0.8403, 0.9847], ["H", "2a", 0.0938, 0.4654, 0.5639], ["H", "2a", 0.1082, 0.2684, 0.8942], ["H", "2a", 0.125, 0.1818, 0.7505], ["H", "2a", 0.134, 0.5555, 0.2059], ["H", "2a", 0.1588, 0.6172, 0.0097], ["H", "2a", 0.1961, 0.5295, 0.7707], ["H", "2a", 0.1925, 1.0002, 0.6123], ["H", "2a", 0.2267, 0.9592, 0.1652], ["H", "2a", 0.2887, 0.9929, 0.9291], ["H", "2a", 0.3328, 0.7583, 0.887], ["H", "2a", 0.3691, 0.4872, 0.3641], ["H", "2a", 0.429, 0.7847, 0.7041], ["H", "2a", 0.4201, 0.6015, 0.176], ["H", "2a", 0.4231, 0.2673, 0.9556], ["H", "2a", 0.4775, 0.8133, 0.2645], ["H", "2a", 0.4852, 0.4934, 0.9098], ["H", "2a", 0.5164, 0.5266, 0.5792], ["N", "2a", 0.2308, 0.8098, 0.1531], ["Cl", "2a", 0.2639, 0.25, 0.146]], "relaxed_in": "r²SCAN+rVV10", "starting_structure": "a measured one from the Crystallography Open Database"}, "values": {"filled_shells": {"C 2p": {"electrons_per_atom": 2.9, "centre_eV": -4.5, "lower_mark_eV": -8.8, "upper_mark_eV": -1.3}, "H 1s": {"electrons_per_atom": 0.7, "centre_eV": -5.08, "lower_mark_eV": -9.7, "upper_mark_eV": -2.3}, "N 2p": {"electrons_per_atom": 3.3, "centre_eV": -6.9, "lower_mark_eV": -10.7, "upper_mark_eV": -3.1}, "Cl 3p": {"electrons_per_atom": 5.7, "centre_eV": -0.42, "lower_mark_eV": -1.2, "upper_mark_eV": -0.2}}, "shares_within_0.3_eV_of_the_valence_band_top_percent": {"Cl 3p": 52, "C 2p": 42, "H 1s": 4, "N 2p": 1, "the rest": 1}, "shares_within_0.3_eV_of_the_conduction_band_bottom_percent": {"C 2p": 86, "H 1s": 4, "N 2p": 1, "the rest": 10}, "shares_of_the_highest_filled_state_percent": {"C 2p": 87, "Cl 3p": 6, "H 1s": 6}, "shares_of_the_lowest_empty_state_percent": {"C 2p": 85, "H 1s": 4, "N 2p": 1, "the rest": 10}}, "ground_state": {"method": "r²SCAN+rVV10", "program": "our DFT code", "energy_above_hull_meV_per_atom": 117, "magnetic_order": "none"}, "notes_on_the_results": {"notes": ["What a shell has below the lowest energy that is counted, as in the 2s bands of N, O and F, is left out, so its count can be short. That limit may run through a band here, so the marks and centres of N 2p may depend on it."]}, "run_times": {"this_property": ["Our DFT code, r²SCAN+rVV10 single point with density of states (72 atoms, 48 k-points, 280-point k-mesh for the density of states): 3.0 min on 16 vCPUs (AMD EPYC)."]}}